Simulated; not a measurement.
{"material": "amorphous Ti₀.₉Si₀.₁O₂ on 3C-SiC", "family": "amorphous insulators on silicon, germanium and other cubic channels", "design": {"channel": "3C-SiC", "host": "Ti", "guest": "Si", "share": 0.1, "nitrogen": 0}, "what": "one cell of amorphous Ti₀.₉Si₀.₁O₂", "formula": "Ti32O72Si4", "method": "Quenched from the melt with the learned potential PET-MAD, which also gave the vibrations, and relaxed with its cell in r²SCAN (our DFT code). The gap with vibrations is from one snapshot, so its difference from the gap at rest is noisy. A gap is at Γ. It passes over one filled level for every 20 anions, and up to as many empty ones that are spread over fewer than ten atoms. The number of empty levels that are passed over is 1 in r²SCAN, 0 in HSE06, and in dielectric-dependent PBE0 0 at rest and 1 in the snapshot. So those four gaps may not all end on the same level. With no empty level passed over in each, and the same filled ones, the gaps would be 3.43, 4.66, 5.42 and 5.05 eV. Our DFT code is version 0.2.0, and VASP is version 6.6.1, in our patched build r10. PET-MAD gives forces in two ways, as the gradient of its energy and by a quicker direct prediction, which needn't agree with it. This cell was quenched with the gradient, and the glasses in the method's own check against measurements with the direct forces. The optical permittivity is from r²SCAN in VASP.", "check_against_measurements": {"summary": "This method failed its check, against internal photoemission from one group on 12 channels and photoemission from seven groups on silicon. Between channels, a change in the insulator's conduction edge over the channel's valence edge was 0.68 eV off (root mean square), where 0.5 was allowed and predicting no change gives 0.70. A change of insulator was 0.69 eV off for electrons, against 0.64, and 0.87 for holes, against 0.92. Without silica, both were about twice as far off as predicting no change. Against internal photoemission, the conduction edges of insulators other than silica lay 0.5 eV too low on silicon, on average, and 0.5 eV too high on germanium. Barriers for holes were 0.7 eV too high on average, and Al₂O₃'s and HfO₂'s on silicon 0.9 to 2.3 eV too high. Nine of the alloy channels weren't compared, SiGe among them. The channel's gap, which the barrier for electrons subtracts, is unchecked, as are the density, the permittivity and the bonds.", "properties": {}}, "caveats": ["By our own rule, a cell is partly crystallised if its cations' strongest Bragg peak is over half a perfect crystal's. Glassy ones have 0.15 to 0.4 of it, and some lie between.", "The hybrid's gaps of these glasses can miss those of real films by about 2 eV either way. Silica's is 9.9 eV against a measured 8.9 (Afanas'ev and Stesmans, 2000)."], "quench_ps": 14.4, "partly_crystallised": false, "density_g_cm3": 3.025, "optical_permittivity_zz": 4.005, "gap_ev": {"r2scan": 3.476, "hse06": 4.656, "dielectric_dependent_pbe0": 5.422, "dielectric_dependent_pbe0_with_vibrations": 5.14}, "cations": {"Si": {"anions_around": 4.0, "median_bond_angstrom": 1.622}, "Ti": {"anions_around": 5.062, "median_bond_angstrom": 1.891}}, "largest_force_left_ev_angstrom": 0.061, "structure_from_learned_potential": {"lattice_angstrom": [[11.546, 0.0, 0.0], [0.0, 11.546, 0.0], [0.0, 0.0, 11.546]], "sites_fractional": [["O", 0.2163, 0.7357, 0.4781], ["O", 0.0623, 0.1601, 0.0466], ["O", 0.265, 0.7899, 0.891], ["O", 0.0271, 0.3484, 0.8975], ["O", 0.8824, 0.9701, 0.1598], ["O", 0.3166, 0.2194, 0.9335], ["Ti", 0.699, 0.7097, 0.1585], ["Ti", 0.9084, 0.7303, 0.9408], ["Ti", 0.4393, 0.4777, 0.3969], ["O", 0.4792, 0.0155, 0.0506], ["Ti", 0.467, 0.1007, 0.1796], ["O", 0.5239, 0.7667, 0.9239], ["O", 0.4842, 0.7441, 0.6683], ["Ti", 0.1958, 0.7749, 0.044], ["Ti", 0.7478, 0.968, 0.5438], ["O", 0.2049, 0.0831, 0.8145], ["Ti", 0.9375, 0.2337, 0.9589], ["O", 0.8526, 0.1922, 0.0921], ["O", 0.8391, 0.8307, 0.5126], ["O", 0.2292, 0.5962, 0.6516], ["Ti", 0.3803, 0.2025, 0.5145], ["Ti", 0.2746, 0.5293, 0.7839], ["Ti", 0.2928, 0.2182, 0.7528], ["O", 0.6765, 0.9837, 0.377], ["O", 0.2866, 0.1691, 0.3815], ["O", 0.2826, 0.3761, 0.7608], ["Ti", 0.9078, 0.2071, 0.4626], ["O", 0.4496, 0.9384, 0.8298], ["O", 0.4311, 0.2515, 0.18], ["O", 0.2848, 0.0843, 0.1319], ["Si", 0.143, 0.6395, 0.549], ["O", 0.2174, 0.8616, 0.1841], ["O", 0.0955, 0.0663, 0.2677], ["O", 0.8222, 0.9503, 0.6907], ["Ti", 0.9582, 0.1, 0.1913], ["O", 0.92, 0.5445, 0.9093], ["Ti", 0.6787, 0.1608, 0.3727], ["O", 0.4197, 0.9954, 0.2941], ["O", 0.9072, 0.129, 0.8524], ["Si", 0.035, 0.4803, 0.8523], ["O", 0.6788, 0.01, 0.8937], ["O", 0.1945, 0.9697, 0.4337], ["O", 0.8759, 0.7236, 0.7762], ["Ti", 0.5036, 0.9805, 0.45], ["Ti", 0.5542, 0.9282, 0.9484], ["Ti", 0.9031, 0.4834, 0.6075], ["Si", 0.2514, 0.5123, 0.1727], ["O", 0.6433, 0.123, 0.2054], ["O", 0.8664, 0.1355, 0.3162], ["O", 0.7862, 0.3278, 0.9412], ["Ti", 0.8243, 0.9948, 0.8438], ["O", 0.0326, 0.71, 0.6006], ["Ti", 0.7684, 0.7036, 0.4251], ["Ti", 0.7371, 0.9491, 0.22], ["O", 0.8043, 0.6856, 0.0494], ["O", 0.6539, 0.8722, 0.1117], ["O", 0.6566, 0.5556, 0.8902], ["O", 0.5865, 0.4619, 0.3621], ["O", 0.5318, 0.1532, 0.4332], ["O", 0.6934, 0.3887, 0.1577], ["O", 0.7891, 0.4518, 0.7138], ["O", 0.2744, 0.4038, 0.0864], ["Ti", 0.0428, 0.431, 0.356], ["Ti", 0.2036, 0.1034, 0.994], ["O", 0.5691, 0.6401, 0.1099], ["O", 0.042, 0.8971, 0.7497], ["O", 0.35, 0.5147, 0.2729], ["O", 0.9001, 0.4423, 0.3058], ["O", 0.5635, 0.2428, 0.0035], ["O", 0.2226, 0.1938, 0.5901], ["O", 0.1285, 0.4839, 0.2375], ["Ti", 0.1495, 0.1429, 0.4529], ["Ti", 0.5227, 0.5934, 0.9624], ["O", 0.7377, 0.3018, 0.3852], ["O", 0.0606, 0.2699, 0.3869], ["O", 0.8779, 0.8848, 0.9371], ["O", 0.4319, 0.823, 0.4619], ["O", 0.7399, 0.6078, 0.2861], ["O", 0.4345, 0.5958, 0.5007], ["O", 0.0007, 0.1048, 0.5235], ["Ti", 0.2403, 0.992, 0.2609], ["O", 0.8353, 0.5892, 0.5055], ["O", 0.7675, 0.1274, 0.5181], ["Ti", 0.6941, 0.2586, 0.0723], ["O", 0.0845, 0.5316, 0.4776], ["Ti", 0.9331, 0.811, 0.6646], ["O", 0.6273, 0.7161, 0.4843], ["O", 0.163, 0.9499, 0.9778], ["O", 0.1538, 0.5442, 0.8853], ["O", 0.4218, 0.1991, 0.6792], ["O", 0.3992, 0.6094, 0.8423], ["Ti", 0.1809, 0.9231, 0.8113], ["Ti", 0.2818, 0.8742, 0.5245], ["Ti", 0.4114, 0.7871, 0.8027], ["Ti", 0.7325, 0.4422, 0.2975], ["O", 0.272, 0.8689, 0.6828], ["Si", 0.496, 0.7151, 0.5331], ["O", 0.916, 0.3497, 0.5372], ["O", 0.0214, 0.4863, 0.7133], ["O", 0.4712, 0.4512, 0.9913], ["O", 0.6026, 0.95, 0.5789], ["O", 0.0494, 0.738, 0.0089], ["O", 0.3945, 0.3529, 0.4824], ["Ti", 0.7793, 0.4686, 0.866], ["O", 0.2489, 0.6368, 0.1032], ["Ti", 0.3992, 0.3182, 0.0369], ["O", 0.3846, 0.0214, 0.5348], ["O", 0.7691, 0.8092, 0.2853]]}, "structure_after_r2scan": {"lattice_angstrom": [[11.609, -0.136, -0.305], [-0.136, 11.695, 0.104], [-0.305, 0.104, 11.315]], "sites_fractional": [["O", 0.2174, 0.7361, 0.4721], ["O", 0.0556, 0.156, 0.0388], ["O", 0.2656, 0.7903, 0.8955], ["O", 0.0143, 0.3512, 0.8942], ["O", 0.8797, 0.9717, 0.1729], ["O", 0.3115, 0.2237, 0.9352], ["Ti", 0.7007, 0.7133, 0.156], ["Ti", 0.9093, 0.7335, 0.9427], ["Ti", 0.4436, 0.4758, 0.4015], ["O", 0.4763, 0.0119, 0.0496], ["Ti", 0.467, 0.104, 0.1732], ["O", 0.5243, 0.7684, 0.9214], ["O", 0.4824, 0.7448, 0.6684], ["Ti", 0.2, 0.7782, 0.0478], ["Ti", 0.7522, 0.9614, 0.5423], ["O", 0.2073, 0.085, 0.8085], ["Ti", 0.9291, 0.2329, 0.9542], ["O", 0.8486, 0.1873, 0.0885], ["O", 0.8383, 0.8256, 0.513], ["O", 0.2228, 0.5974, 0.6531], ["Ti", 0.3921, 0.1977, 0.5206], ["Ti", 0.2676, 0.526, 0.7876], ["Ti", 0.2966, 0.2207, 0.7516], ["O", 0.6747, 0.9825, 0.3768], ["O", 0.2946, 0.1674, 0.3797], ["O", 0.2808, 0.3771, 0.7575], ["Ti", 0.9198, 0.2018, 0.4715], ["O", 0.4387, 0.9372, 0.827], ["O", 0.434, 0.2552, 0.1826], ["O", 0.2835, 0.0912, 0.1296], ["Si", 0.14, 0.6432, 0.5426], ["O", 0.2206, 0.8687, 0.1873], ["O", 0.0992, 0.0785, 0.2697], ["O", 0.8311, 0.9433, 0.6916], ["Ti", 0.9555, 0.1036, 0.195], ["O", 0.9164, 0.5449, 0.9172], ["Ti", 0.683, 0.1627, 0.3766], ["O", 0.4213, 0.001, 0.2922], ["O", 0.8935, 0.1328, 0.8432], ["Si", 0.0258, 0.4846, 0.8563], ["O", 0.6741, 0.0039, 0.8853], ["O", 0.2011, 0.9697, 0.4303], ["O", 0.8818, 0.7207, 0.7763], ["Ti", 0.5071, 0.9805, 0.4529], ["Ti", 0.5496, 0.9283, 0.9456], ["Ti", 0.8841, 0.4688, 0.6127], ["Si", 0.2479, 0.5123, 0.1686], ["O", 0.6434, 0.1246, 0.2062], ["O", 0.8684, 0.1473, 0.3173], ["O", 0.7779, 0.328, 0.9437], ["Ti", 0.8195, 0.9929, 0.843], ["O", 0.0333, 0.7132, 0.5903], ["Ti", 0.7642, 0.6983, 0.4273], ["Ti", 0.7327, 0.9498, 0.2222], ["O", 0.8043, 0.6905, 0.0495], ["O", 0.6531, 0.8734, 0.1061], ["O", 0.6562, 0.5624, 0.8885], ["O", 0.5867, 0.473, 0.3569], ["O", 0.54, 0.1488, 0.4406], ["O", 0.6912, 0.3868, 0.1568], ["O", 0.7737, 0.4445, 0.7183], ["O", 0.2777, 0.4124, 0.0784], ["Ti", 0.0459, 0.434, 0.3471], ["Ti", 0.1976, 0.1068, 0.9881], ["O", 0.5692, 0.6398, 0.1107], ["O", 0.0508, 0.8928, 0.7482], ["O", 0.3408, 0.506, 0.2804], ["O", 0.8982, 0.438, 0.3083], ["O", 0.5564, 0.2357, 0.0051], ["O", 0.2341, 0.1949, 0.587], ["O", 0.1206, 0.4803, 0.2176], ["Ti", 0.1563, 0.1475, 0.4443], ["Ti", 0.524, 0.5932, 0.9598], ["O", 0.7288, 0.3059, 0.3914], ["O", 0.0656, 0.2769, 0.3934], ["O", 0.8826, 0.8873, 0.9389], ["O", 0.4337, 0.8231, 0.457], ["O", 0.7475, 0.6089, 0.2839], ["O", 0.4347, 0.5944, 0.502], ["O", 0.0171, 0.0993, 0.5232], ["Ti", 0.2439, 0.9991, 0.262], ["O", 0.828, 0.5783, 0.506], ["O", 0.7794, 0.1201, 0.5194], ["Ti", 0.6901, 0.2561, 0.0736], ["O", 0.0883, 0.5357, 0.4653], ["Ti", 0.9394, 0.807, 0.6629], ["O", 0.6262, 0.7142, 0.4865], ["O", 0.1681, 0.9518, 0.9746], ["O", 0.1505, 0.5403, 0.8888], ["O", 0.4289, 0.202, 0.6908], ["O", 0.3932, 0.6114, 0.8443], ["Ti", 0.1905, 0.9247, 0.8097], ["Ti", 0.2861, 0.8713, 0.5213], ["Ti", 0.4055, 0.7836, 0.7997], ["Ti", 0.7302, 0.4437, 0.2992], ["O", 0.2732, 0.8622, 0.6811], ["Si", 0.4957, 0.7151, 0.5317], ["O", 0.916, 0.3336, 0.557], ["O", 0.0058, 0.4993, 0.714], ["O", 0.4786, 0.449, 0.9877], ["O", 0.61, 0.9451, 0.5831], ["O", 0.0526, 0.7386, 0.0126], ["O", 0.4135, 0.346, 0.4864], ["Ti", 0.7725, 0.4701, 0.8724], ["O", 0.2526, 0.6412, 0.1085], ["Ti", 0.3979, 0.3234, 0.0384], ["O", 0.3932, 0.0184, 0.5395], ["O", 0.762, 0.8095, 0.2892]]}, "run_times": ["r²SCAN and HSE06 on the channel's crystal in our DFT code (8 atoms): 9 s on 16 vCPUs (AMD EPYC).", "melt and quench of the insulator on the channel with PET-MAD, 10 runs (234 atoms): 900 to 1,662 s each on 16 vCPUs (AMD EPYC, Intel Xeon).", "r²SCAN relaxation of the stack in our DFT code, 10 runs (234 atoms): 97 to 421 s each on 16 vCPUs (AMD EPYC, Intel Xeon).", "melt, quench and vibrations of the glass with PET-MAD, on its energy's gradient, 6 runs (108 atoms): 4,303 to 5,772 s each on 4 vCPUs (AMD EPYC).", "r²SCAN relaxation of the glass in our DFT code, 6 runs (108 atoms): 199 to 371 s each on 16 vCPUs (AMD EPYC, Intel Xeon).", "levels of the glass in our DFT code, once with HSE06 and twice with dielectric-dependent PBE0, 6 runs (108 atoms): 349 to 1,099 s each on 16 vCPUs (AMD EPYC, Intel Xeon)."]}